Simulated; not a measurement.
{"formula": "GdIn3", "space_group": "Pm-3m", "property": "relaxed structure and ground state", "method": {"name": "r²SCAN+D3", "program": "dft", "in_general": "The crystal is relaxed with density functional theory in a plane-wave PAW code, using r²SCAN+D3, with spin. That is r²SCAN, a meta-GGA functional, with the D3(BJ) correction for dispersion forces. DFT starts from a learned potential's guess (PET-MAD or PET-OMat) where that lies near the starting structure, and from the starting structure too where the guess goes far. A few collinear magnetic orders are tried wherever a moment survives, and the relaxation keeps the starting symmetry unless such an order lowers it. All this is at 0 K, for perfectly ordered crystals, without zero-point energy, spin–orbit coupling or a Hubbard U. D3 adds an attraction between pairs of atoms, whose strength goes by their elements and their numbers of neighbours. It is used with Becke–Johnson damping and without its three-body term. D4 has one, but its pair terms differ too, since they depend on charges and have other fitted numbers. In the binding between layers, chains or molecules, that difference outweighed the triples in about half of 38 crystals that we compared. For some elements the pairs' strength can change abruptly with the number of neighbours, which put steps of up to 75 meV per atom in the energies of their measured crystals as we scaled the cells. Such steps turned up with Cr, Mn, Fe, Co, Ni, Ge, Mo, Tc, Ru, Pd, In, Sn, W, Re, Tl and Pb, though seldom with some of them."}, "notes": ["The dispersion term of r²SCAN+D3 can change abruptly with an atom's number of neighbours. As we scaled measured crystals' cells, this put steps of up to 5 meV per atom in the energies of some with In. We didn't check this crystal or its elements' references for such a step. One could make its cell and energy wrong."], "values": {"volume_Å3_per_atom": 24.31, "density_g_per_cm3": 8.57, "formation_energy_eV_per_atom": -0.548, "band_gap_eV": 0.0, "magnetic_order": "antiferromagnetic", "net_spin_moment_μB_per_formula_unit": 0.0, "largest_atomic_spin_moment_μB": 7.22}, "structure": {"cell": {"a": 4.598}, "sites": [["Gd", "1a", 0, 0, 0], ["In", "3c", 0, 0.5, 0.5]], "relaxed_in": "r²SCAN+D3", "starting_structure": "a calculated one from the Materials Project", "before_relaxation": {"space_group": "Pm-3m", "cell": {"a": 4.639}, "sites": [["Gd", "1a", 0, 0, 0], ["In", "3c", 0, 0.5, 0.5]]}}, "notes_on_the_results": {"notes": ["Relaxed GdIn₃: space group Pm-3m, 4 atoms in the primitive cell, 24.31 Å³ per atom, 8.57 g/cm³", "Neighbours: Gd has 12 In at 3.25 Å [cuboctahedron]. In has 4 Gd at 3.25 Å and 8 In at 3.25 Å [cuboctahedron].", "Formation energy: −0.548 eV per atom, from ferromagnetic hcp Gd (space group P6_3/mmc) and fcc In (space group Fm-3m, not its usual form).", "Magnetism: antiferromagnetic, with no net moment. Spins are opposed in 2/3 of the Gd–Gd pairs at 4.60 Å and in 2/3 at 6.50 Å. The spins form alternating (110) layers, 3.3 Å apart. The moments within atomic spheres, whose radii are about 0.4 of each atom's shortest bond and so grow with it, are Gd ±7.22 μB.", "This is the lowest state found from four collinear starts. On the structure relaxed from parallel spins, rougher runs with fewer k-points give the states these energies in meV per Gd, by the share of Gd–Gd pairs that are opposed: this order (2/3 at 4.60 Å), −28; 1/3 at 4.60 Å, −23; all at 4.60 Å, −3.5; parallel, 0. With the full k-points, and relaxed only where that promised a gain, this state lies 30 meV per Gd below parallel spins. Relaxing this order promised next to no gain, so its structure is the one to which the parallel start relaxed.", "Band gap (r²SCAN+D3): none, so it is a metal. The density of states at the Fermi level, averaged over about 0.1 eV, is 0.44 per eV per atom."]}, "run_times": {"this_calculation": ["r²SCAN+D3 single point, 7 runs (spin-polarised): from 4 s (4 atoms, 5×5×5 k-mesh) to 16 s (8 atoms, 448 k-points) on 4 vCPUs (AMD EPYC), summing to 51 s.", "r²SCAN+D3 relaxation (4 atoms, 500 k-points, spin-polarised, 5 steps): 10 s on 4 vCPUs (AMD EPYC).", "r²SCAN+D3 relaxation (4 atoms, 2,000 k-points, spin-polarised, 4 steps): 8 s on 16 vCPUs (AMD EPYC).", "r²SCAN+D3 single point with band energies (8 atoms, 448 k-points, bands at 128 k-points, spin-polarised): 15 s on 16 vCPUs (AMD EPYC).", "s-dftd3, D3 dispersion energies at several volumes (4 atoms): 1 s on 4 vCPUs (Intel Xeon).", "Together these used 10 vCPU-minutes."]}}